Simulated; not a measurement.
{"formula": "NbCo4Ni", "space_group": "F-43m", "property": "magnetocrystalline anisotropy and orbital moments", "method": {"name": "r²SCAN with spin–orbit coupling, by second variation with a local stand-in for r²SCAN's exchange–correlation kernel in the spins' response", "program": "dft", "known_error": "We haven't tested its orbital moments against measurements."}, "notes": ["Orbital moments are means over a site's atoms, within atomic spheres, in second variation, and positive where parallel to the atom's spin.", "The finest k-mesh has 512 points, with 52 empty bands and a smearing of 0.1 eV.", "The remaining notes are on the crystal's structure and ground state.", "r²SCAN puts the magnetic metals Cr, Fe and Co too low in energy beside many of their compounds, so one that has been made can seem unstable, most of all where that element is among its competing phases.", "r²SCAN can give a metal moments that are too large, or that the real one lacks, and can choose the wrong order."], "values": {"anisotropy_constant_MJ_per_m3": null, "spin_magnetisation_T": 1.02, "orbital_moments_μB": {"spins along a": {"Nb": -0.013, "Co": 0.072, "Ni": 0.022}}}, "structure": {"cell": {"a": 6.603}, "sites": [["Nb", "4a", 0, 0, 0], ["Co", "16e", 0.6249, 0.6249, 0.6249], ["Ni", "4c", 0.25, 0.25, 0.25]], "relaxed_in": "r²SCAN", "starting_structure": "a calculated one from the Alexandria database"}, "ground_state": {"method": "r²SCAN", "program": "dft", "energy_above_hull_meV_per_atom": 80, "magnetic_order": "ferrimagnetic"}, "notes_on_the_results": {"notes": ["Spin–orbit coupling is added to the collinear state by second variation. In r²SCAN the spin moments within atomic spheres are Nb −0.51, Co 1.79, Ni 0.26 μB.", "The crystal and its order are cubic, so to second order in the coupling no direction is favoured. The fourth-order constant that is left isn't calculated. In a metal it is usually some hundredths of a MJ/m³, but can be much more where an atom has a large orbital moment."]}, "run_times": {"this_property": ["r²SCAN single point with force-theorem magnetic anisotropy (6 atoms, 8×8×8 k-mesh, spin-polarised): 85 s on 4 vCPUs (Intel Xeon)."]}}